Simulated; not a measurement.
{"formula": "YHf3Al8", "space_group": "R3m", "property": "plasma frequency and Fermi velocity", "method": {"name": "r²SCAN", "program": "The DFT code and BoltzTraP2 26.3.1", "known_error": "In our tests on 28 metals, its plasma frequencies missed the measured ones by 13% in the median and were mostly too high, most of all in the magnets Fe and FeSn, at 1.7 and 2.6 times the measured."}, "notes": ["BoltzTraP2 interpolated the bands from 290 irreducible k-points. The sums over the Fermi surface are at 300 K, without spin–orbit coupling. The plasma frequency is Drude's, unscreened. All electrons are taken to have one mean free path λ, which isn't calculated. Correlations that make electrons heavier are left out."], "values": {"plasma_frequency_eV": 2.56, "rms_fermi_velocity_1e5_m_per_s": 3.6, "resistivity_times_mean_free_path_1e-16_ohm_m2": 28.7}, "structure": {"cell": {"a": 5.322, "c": 26.162}, "sites": [["Y", "3a", 0, 0, 0], ["Hf", "3a", 0, 0, 0.1266], ["Hf", "3a", 0, 0, 0.5007], ["Hf", "3a", 0, 0, 0.6223], ["Al", "3a", 0, 0, 0.3121], ["Al", "3a", 0, 0, 0.8129], ["Al", "9b", 0.1662, 0.8338, 0.3979], ["Al", "9b", 0.1676, 0.8324, 0.8944]], "relaxed_in": "r²SCAN", "starting_structure": "a calculated one from the Alexandria database"}, "ground_state": {"method": "r²SCAN", "program": "dft", "energy_above_hull_meV_per_atom": 30, "magnetic_order": "none"}, "notes_on_the_results": {"notes": ["On their own k-mesh, these sums have 0.35 states per eV and atom at the Fermi level.", "The resistivity times λ is 28.3 × 10⁻¹⁶ Ω m² in the ab plane and 29.6 along c, with a harmonic mean of 28.7."]}, "run_times": {"this_property": ["r²SCAN single point with band energies (12 atoms, 242 k-points, bands at 48 k-points): 27 s on 4 vCPUs (AMD EPYC).", "r²SCAN single point with band energies, 4 runs (12 atoms, 242 k-points): from 15 s (bands at 132 k-points) to 28 s (bands at 320 k-points) on 16 vCPUs (AMD EPYC), summing to 92 s.", "BoltzTraP2, band interpolation and Boltzmann transport, 3 runs (12 atoms, 5 bands): from 3 s (48 irreducible k-points) to 5 s (290 irreducible k-points) on 4 vCPUs (AMD EPYC), summing to 12 s.", "Together these used 27 vCPU-minutes."]}}